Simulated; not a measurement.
{"formula": "Pd3Si", "space_group": "Pnma", "property": "relaxed structure and ground state", "method": {"name": "vdW-DF3-opt2", "program": "VASP 6.6.1", "in_general": "The crystal is relaxed with density functional theory in VASP, a plane-wave PAW code, using vdW-DF3-opt2, a nonlocal van der Waals functional, with spin. DFT starts from a learned potential's guess (PET-MAD or PET-OMat) where that lies near the starting structure, and from the starting structure too where the guess goes far. A few collinear magnetic orders are tried wherever a moment survives, and the relaxation keeps the starting symmetry unless such an order lowers it. All this is at 0 K, for perfectly ordered crystals, without zero-point energy, spin–orbit coupling or a Hubbard U. VASP gives the energies, forces and stresses, and our own optimiser moves the atoms and the cell, with the stress corrected for the finite cutoff."}, "structure": {"cell": {"a": 5.773, "b": 7.584, "c": 5.308}, "sites": [["Pd", "4c", 0.0049, 0.25, 0.0948], ["Pd", "8d", 0.1816, 0.0503, 0.6791], ["Si", "4c", 0.3984, 0.25, 0.9714]], "relaxed_in": "vdW-DF3-opt2", "starting_structure": "a calculated one from the Materials Project", "before_relaxation": {"space_group": "Pnma", "cell": {"a": 5.823, "b": 7.556, "c": 5.292}, "sites": [["Pd", "4c", 0.0054, 0.25, 0.0965], ["Pd", "8d", 0.1783, 0.0521, 0.6769], ["Si", "4c", 0.394, 0.25, 0.9701]]}}, "values": {"volume_Å3_per_atom": 14.52, "density_g_per_cm3": 9.93, "formation_energy_eV_per_atom": -0.595, "band_gap_eV": 0.0, "magnetic_order": "none"}, "notes_on_the_results": {"notes": ["Relaxed Pd₃Si: space group Pnma, 16 atoms in the primitive cell, 14.52 Å³ per atom, 9.93 g/cm³", "Neighbours: Pd1 has 2 Si at 2.36 and 2.38 Å (121° apart) and 8 Pd at 2.79 to 2.94 Å. Pd2 has 3 Si (1 at 2.37, 1 at 2.50 and 1 at 2.57 Å) and 10 Pd at 2.79 to 3.03 Å. Si has 8 Pd at 2.36 to 2.57 Å. The shortest Si–Si distance is 3.72 Å.", "DFT ends in this structure both from the starting structure and from a learned potential's guess.", "Formation energy: −0.595 eV per atom, from fcc Pd (space group Fm-3m, ferromagnetic in vdW-DF3-opt2, unlike the real metal) and Si (space group Fd-3m).", "Magnetism: no moments. No lower state came from starting with parallel spins.", "Band gap (vdW-DF3-opt2): none, as the valence and conduction bands overlap, by at least 0.69 eV. The density of states at the Fermi level, averaged over about 0.1 eV, is 0.21 per eV per atom."]}, "run_times": {"this_calculation": ["VASP, vdW-DF3-opt2 single point, 6 runs (16 atoms): from 93 s (96 k-points, light settings) to 18 min (24 k-points, spin-polarised, light settings) on 32 vCPUs, summing to 30 min.", "The learned potential PET-OMat, finite-difference Hessian to precondition DFT's relaxation, 3 runs (16 atoms): 9 to 13 s each on 4 vCPUs (AMD EPYC), summing to 33 s.", "VASP, vdW-DF3-opt2 relaxation, 3 runs (16 atoms): from 2.9 min (36 k-points, 4 steps) to 20 min (80 k-points, 11 steps) on 32 vCPUs, summing to 29 min.", "VASP, vdW-DF3-opt2 single point with band energies (16 atoms, 200 k-points, bands at 433 k-points): 15 min on 32 vCPUs (AMD EPYC).", "Together these used 40 vCPU-hours."]}}